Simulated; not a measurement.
{"film": "amorphous In–Ga–Zn oxide (In:Ga:Zn = 5:1:6)", "defect": "an oxygen vacancy", "method": "Plane-wave PAW DFT in VASP 6.6.1, with the potentials In_d, Ga_d_GW, Zn, O and H, at 450 eV, in a periodic amorphous cell of about 72 metal atoms, made self-consistent at the one k-point (¼, ¼, ¼). Each run begins with a rough one in PBEsol, which in a charged cell gives a BRMIX warning, as it starts from neutral atoms. Every run is a single point at a structure that r²SCAN relaxed in our DFT code, in a cell that a learned potential had quenched. A defect's structure is a minimum from a search about one site. It needn't be the lowest there, nor its charge the stable one. The cell has one defect for about 100 O, and a uniform background cancels any charge. Its O are matched to the perfect film's by the least movement, which also names any vacant site, and a distance from the defect is from the nearest of that site and its H. r²SCAN and LAK are meta-GGAs, and HSE06 is a screened hybrid. A hyperfine coupling, as ESR or ENDOR sees it, is between the cell's one unpaired electron and a nucleus, with the atoms at rest, scalar relativity and no spin–orbit coupling. It has an isotropic (Fermi contact) part and a dipolar one, and its principal values include both. The core's polarisation is included for O, and left out for the metals. The nuclear g-factors are 5.586 for ¹H, −0.758 for ¹⁷O, 1.231 for ¹¹⁵In, 1.344 for ⁶⁹Ga and 0.350 for ⁶⁷Zn, from PySCF's table. An atom's spin is that within its own sphere, so the atoms' spins add up to less than one, and H's small sphere holds only about 37% of a neutral H atom's. The spread is the share of the atoms over which the spin lies, by the participation ratio of their spins' sizes. The pattern's standard deviation is that in field of all the ESR lines together, resolved splittings included, from the couplings of all the cell's In, Ga and H, taken as those isotopes, over all directions, at a g of 2 and in a much greater field. It isn't one line's width, and where one nucleus gives most of it, ESR may see separate lines. In, Ga and Zn count as bonded to O within 2.65, 2.35 and 2.5 Å, and to H within 2.45, 2.2 and 2.25, and H to O within 1.3.", "film's_making": "The film is modelled by 7 cubic, periodic and stoichiometric cells of 162 atoms, with no surface and no hydrogen of their own. A learned potential cooled each from a melt, at 10 K/ps from 1,900 to 700 K, at no pressure. 1 more of this film's cells was dropped for beginning to crystallise. r²SCAN relaxed the cells to zero pressure, though a cube keeps a shear stress of about 1 GPa, and aged them: it put a vacancy (neutral, and +2) or a proton at each O, or a hydride beside each metal atom, relaxed, undid that and relaxed again, and kept any form that was over 0.04 eV lower with no O–O or metal–metal bond. A wider search can still find lower ones. A sputtered or ALD film isn't made so, and its structure may differ.", "known_errors": "Such a form is almost never the stable one, and many sites have none. Of about 2,100, 99% lay over the mean of the two neighbouring charges in HSE06, and a neutral H atom by 1.7 to 3.2 eV. In eight small radicals in r²SCAN, each element's largest principal values were on average within 3% of those of PySCF with all electrons. In another, whose spin lies in a p orbital of O, r²SCAN's isotropic part there was 50% too large, and HSE06's 4%. At a Zn with spin in its d shell, the core's term that is left out can exceed the isotropic coupling. In six defects' cells in r²SCAN, four k-points moved the largest isotropic coupling by at most 3%, though in three the gap closed, so a larger cell, which wasn't tried, might not hold the electron so. LAK's and HSE06's values are at r²SCAN's structure, and would differ at their own. No second code has repeated a film.", "lab_check": "Against the largest principal values at ten nuclei, of interstitial Zn in ZnSe, H in CaF₂, muonium in MgO and the radicals ZnH, GaO and InO, HSE06's median miss was 5%, with eight within 30%, which passes our bars of 15% and three quarters. r²SCAN's was 5%, and LAK's 6%. But the only Ga and In among them, in GaO and InO, were 46 and 68% too small in HSE06, 30 and 44% in r²SCAN, and 10 and 12% in LAK. We found no measured coupling of a vacancy, or in a film.", "series": "Hyperfine couplings: oxygen vacancies in amorphous In–Ga–Zn oxide (In:Ga:Zn = 5:1:6)", "cell": {"name": "cell 5, site 148", "atoms_with_no_defect": "In30 Ga6 Zn36 O90", "side_Å": 12.78, "film's_density_g/cm³": 6.14}, "charge": "+1", "metals_about_the_vacant_site_in_the_perfect_film": "In2Zn2", "atoms_within_4_Å_of_the_defect_or_described_below,_by_their_numbers_in_this_cell,_xyz_in_Å": "the vacant site: 0.00 0.00 0.00; O 147: 1.45 0.32 1.01; In 19: -1.59 -0.52 -1.06; Zn 68: 0.51 2.01 0.31; In 26: 1.84 -1.00 -0.53; Zn 38: 0.37 -0.51 2.50; O 140: 0.53 2.20 -1.80; O 148: -1.54 -0.16 2.48; O 132: 0.84 -2.78 -0.47; O 91: -1.21 2.84 0.44; O 151: 1.78 -0.48 -2.56; O 128: -3.20 0.36 0.02; O 111: -2.35 -2.42 -1.03; O 122: 1.12 -2.32 2.48; O 107: -1.88 -0.40 -3.08; Ga 30: 1.29 1.20 -3.18; Ga 31: 3.04 1.32 1.58; O 114: 2.14 2.91 0.76; O 152: 0.10 2.26 2.98; Zn 40: -2.96 2.10 1.06; Ga 34: 0.82 -3.60 1.18; In 25: -3.77 -0.98 -4.07; In 17: -4.64 -1.18 0.55", "electrons": "one more than O²⁻, OH⁻, H⁻ and H₂ need", "spin's_spread": {"r²SCAN": 0.038, "LAK": 0.035, "HSE06": 0.031}, "atom_with_the_most_spin_in_its_sphere": {"r²SCAN": "In 19", "LAK": "In 19", "HSE06": "In 19"}, "nuclei,_which_are_any_H_and_the_atoms_with_the_most_spin_or_contact_density": [{"nucleus": "¹¹⁵In of atom 19", "neighbours": "O at 2.05, 2.05 and 2.13 Å; nearest metal Zn at 3.32 Å", "from_the_defect_Å": 1.98, "in_the_perfect_film": "O at 2.03, 2.03, 2.05 and 2.10 Å; nearest metal Zn at 3.31 Å", "moved_from_there_Å": 0.07, "spin_in_s,_p_and_d": {"r²SCAN": "0.128 0.108 -0.002", "LAK": "0.139 0.116 -0.007", "HSE06": "0.149 0.107 0.001"}, "isotropic_coupling_MHz": {"r²SCAN": 3944, "LAK": 4217, "HSE06": 4165}, "principal_values_MHz": {"r²SCAN": [3835, 3838, 4158], "LAK": [4101, 4104, 4446], "HSE06": [4050, 4053, 4393]}}, {"nucleus": "¹⁷O of atom 107", "neighbours_(and_how_many_O_each_metal_has)": "In at 2.05 Å (3 O), In at 2.08 Å (5 O), In at 2.22 Å (6 O)", "from_the_defect_Å": 3.63, "in_the_perfect_film": "In at 2.03 Å (4 O), In at 2.09 Å (5 O), In at 2.22 Å (6 O)", "moved_from_there_Å": 0.03, "spin_in_s,_p_and_d": {"r²SCAN": "0.004 0.063 0.000", "LAK": "0.004 0.066 0.000", "HSE06": "0.004 0.063 0.000"}, "isotropic_coupling_MHz": {"r²SCAN": -32.9, "LAK": -36.2, "HSE06": -34.0}, "principal_values_MHz": {"r²SCAN": [-20.4, -20.8, -57.3], "LAK": [-24.3, -24.5, -59.8], "HSE06": [-21.4, -22.0, -58.7]}}, {"nucleus": "¹⁷O of atom 111", "neighbours_(and_how_many_O_each_metal_has)": "Zn at 1.86 Å (4 O), Zn at 1.89 Å (4 O), In at 2.05 Å (3 O)", "from_the_defect_Å": 3.53, "in_the_perfect_film": "Zn at 1.86 Å (4 O), Zn at 1.88 Å (4 O), In at 2.03 Å (4 O)", "moved_from_there_Å": 0.11, "spin_in_s,_p_and_d": {"r²SCAN": "0.003 0.049 0.000", "LAK": "0.003 0.051 0.000", "HSE06": "0.003 0.046 0.000"}, "isotropic_coupling_MHz": {"r²SCAN": -20.9, "LAK": -23.4, "HSE06": -22.0}, "principal_values_MHz": {"r²SCAN": [-11.0, -11.1, -40.6], "LAK": [-13.8, -13.9, -42.4], "HSE06": [-12.4, -12.7, -40.7]}}, {"nucleus": "¹¹⁵In of atom 26", "neighbours": "O at 2.05, 2.06, 2.07 and 2.10 Å; nearest metal Ga at 3.16 Å", "from_the_defect_Å": 2.16, "in_the_perfect_film": "O at 2.07, 2.11, 2.12, 2.12 and 2.14 Å; nearest metal Zn at 3.13 Å", "moved_from_there_Å": 0.09, "spin_in_s,_p_and_d": {"r²SCAN": "0.009 0.004 0.004", "LAK": "0.006 0.001 0.004", "HSE06": "0.009 0.004 0.004"}, "isotropic_coupling_MHz": {"r²SCAN": 271, "LAK": 195, "HSE06": 266}, "principal_values_MHz": {"r²SCAN": [262, 263, 289], "LAK": [185, 186, 213], "HSE06": [255, 256, 286]}}, {"nucleus": "¹¹⁵In of atom 25", "neighbours": "O at 2.07, 2.14, 2.19, 2.21, 2.22 and 2.42 Å; nearest metal Zn at 2.93 Å", "from_the_defect_Å": 5.64, "in_the_perfect_film": "O at 2.08, 2.14, 2.19, 2.21, 2.22 and 2.38 Å; nearest metal Zn at 2.93 Å", "moved_from_there_Å": 0.02, "spin_in_s,_p_and_d": {"r²SCAN": "0.001 0.001 0.001", "LAK": "0.001 0.002 0.001", "HSE06": "0.001 0.001 0.001"}, "isotropic_coupling_MHz": {"r²SCAN": 37.8, "LAK": 33.9, "HSE06": 36.4}, "principal_values_MHz": {"r²SCAN": [34.9, 35.3, 43.1], "LAK": [30.8, 31.1, 39.8], "HSE06": [33.5, 33.8, 41.8]}}, {"nucleus": "¹¹⁵In of atom 17", "neighbours": "O at 2.08, 2.12, 2.13, 2.18 and 2.20 Å; nearest metal Zn at 3.04 Å", "from_the_defect_Å": 4.82, "in_the_perfect_film": "O at 2.09, 2.11, 2.13, 2.18 and 2.18 Å; nearest metal Zn at 3.04 Å", "moved_from_there_Å": 0.03, "spin_in_s,_p_and_d": {"r²SCAN": "0.001 0.001 0.000", "LAK": "0.001 0.001 0.000", "HSE06": "0.001 0.001 0.000"}, "isotropic_coupling_MHz": {"r²SCAN": 29.3, "LAK": 21.0, "HSE06": 26.9}, "principal_values_MHz": {"r²SCAN": [28.1, 28.2, 31.6], "LAK": [19.9, 20.0, 23.2], "HSE06": [25.7, 25.7, 29.4]}}], "ESR_pattern's_standard_deviation_mT": {"whole": {"r²SCAN": 406.0, "LAK": 433.5, "HSE06": 428.6}, "without_the_nucleus_that_adds_most": {"r²SCAN": 28.8, "LAK": 20.9, "HSE06": 28.1}}, "run_times": ["r²SCAN single point with spin, and hyperfine couplings, in VASP (161 atoms): 1,134 s on 16 vCPUs (Intel Xeon).", "LAK single point with spin, and hyperfine couplings, in VASP (161 atoms): 2,640 s on 16 vCPUs (Intel Xeon).", "HSE06 single point with spin, and hyperfine couplings, in VASP (161 atoms): 3,350 s on 32 vCPUs (AMD EPYC)."]}